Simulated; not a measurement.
{"formula": "CuInSeS", "space_group": "I2_12_12_1", "property": "vacancy", "of": {"defect": "Cu vacancy", "charge": 0}, "method": {"name": "r²SCAN supercell, relaxed in a fixed cell", "program": "dft", "known_error": "In 25 pure metals the vacancy's energy was 0.3 eV from the measured one on average and up to 1.1 eV off, and five vacancies other than O's in compounds with a gap were 0.2 to 1.1 eV too low; no alloy or metallic compound was checked, and of magnetic compounds only two oxides, whose O vacancies were 0.3 and 0.9 eV too high."}, "notes": ["It is in a supercell of 64 atoms that repeats every 11.3 Å.", "In the compound the chemical potential of Cu is at most its element's, and wherever it is lower, the vacancy costs less by as much.", "This functional tends to spread holes that may really be localised, with a distortion and a deep level, and no starting structure was made to localise a single one.", "Only the neutral defect was calculated, though in a crystal with a gap a charged one may cost less.", "The remaining notes are on the crystal's structure and ground state.", "r²SCAN puts Cu's and Ag's filled d levels too high, so such a compound's gap is typically 0.6 to 1.1 eV too narrow, and can close."], "caution": "Some of these results are doubtful; see the notes after them.", "values": {"formation_energy_with_its_atom_put_in_its_element_eV": 0.44, "the_same_with_no_atom_moved_eV": 0.59, "element_as": "fcc Cu (space group Fm-3m)", "change_of_net_moment_muB": null}, "structure": {"cell": {"a": 5.654, "b": 5.663, "c": 11.411}, "sites": [["Cu", "4c", 0, 0.25, 0.1399], ["In", "4c", 0, 0.25, 0.6274], ["Se", "4b", 0.25, 0.464, 0], ["S", "4a", 0.2276, 0, 0.25]], "relaxed_in": "r²SCAN", "starting_structure": "a calculated one from the Materials Project"}, "ground_state": {"method": "r²SCAN", "program": "dft", "energy_above_hull_meV_per_atom": 5, "magnetic_order": "none"}, "notes_on_the_results": {"notes": ["Relaxing moves the nearest atoms: 2 S by 0.02 Å outwards; 2 Se by 0.09 Å inwards.", "It has no moment in this cell, where both spins share an odd number of electrons equally, though a lone vacancy would have at least one unpaired. The crystal's gap in r²SCAN is 0.20 eV, and the vacancy leaves 1.0 holes in the valence band or near it. Electrons or holes crowd the band of so small a cell, and an estimate of that, 0.14 eV, has been taken off the energy. Even so, the vacancy's energy can lie 0.5 eV from a lone one's.", "A learned potential (PET-OMat) gave DFT its first guess, and found no other low minimum by pushing the atoms around this vacancy. Four further starting structures for DFT had a new bond between two of the vacancy's anions. Those gave no clearly lower form."]}, "run_times": {"this_property": ["The learned potential PET-OMat, relaxations of a supercell with a vacancy (63 atoms, 1 defect position): 25 s on 16 vCPUs (AMD EPYC).", "r²SCAN relaxation in a fixed cell, 2 runs (63 atoms, 6 k-points): 32 s (8 steps) and 37 s (4 steps) on 16 vCPUs (AMD EPYC).", "r²SCAN relaxation in a fixed cell (63 atoms, 6 k-points, 7 steps): 6 s on one H100 GPU.", "r²SCAN relaxation in a fixed cell, 3 runs (6 k-points): from 2.2 min (64 atoms, 4 steps) to 5.6 min (63 atoms, 8 steps) on 4 vCPUs, summing to 13 min.", "r²SCAN single point, 14 runs: from 21 s (8 atoms, 48 k-points) to 9.8 min (63 atoms, 6 k-points, spin-polarised) on 4 vCPUs, summing to 42 min.", "Together these used 4.1 vCPU-hours and 6 s of an H100.", "Its runs, timed or not, include those on the perfect crystal, but not any shared ones behind its element's energy."]}}